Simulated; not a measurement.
{"subject": "In₂O₃ with As on 3.12% of the In sites (9.5×10²⁰ cm⁻³)", "series": ["Dopants on 3.12% of the In sites of In₂O₃ (9.5×10²⁰ cm⁻³)", "As on In in In₂O₃"], "host": {"name": "In₂O₃", "space_group": "Ia-3", "conventional_vectors_ang": {"a": [0.0, 0.0, -10.157], "b": [0.0, 10.157, 0.0], "c": [10.157, 0.0, 0.0]}, "about": "Its lattice was relaxed beforehand in our DFT code, with r²SCAN.", "conduction_edge_at": "Γ", "valence_edge_at": "0.19 of the way from Γ to H"}, "cell": {"about": "One neutral dopant in a periodic cell with the undoped lattice, so the dopants form an ordered array, all of them substitutional, with no pairs, clusters or compensating defects. It doesn't show whether so much can be dissolved, or how much of it would be active in a real sample. In particular, one neutral dopant can't form a negative DX centre by taking another's electron.", "formula": "In31O48As", "nearest_dopants_apart_ang": 10.2, "vectors_ang": [[10.157, 0.0, 0.0], [0.0, 10.157, 0.0], [0.0, 0.0, 10.157]]}, "structure": {"method": "r²SCAN in VASP 6.6.1 (our patched build), on a k-mesh of 3×3×3, through Γ, with our own optimiser. PBEsol first relaxed 12 starts with no symmetry in a cell of 80 atoms: the dopant on each of the 2 distinct sites, and on the best one or two, with its neighbours moved out or in, with a bond broken in either of two ways, and shaken. r²SCAN then relaxed the lowest few there, each with the symmetry that it nearly had, and the best once more with no symmetry and a bond stretched. That search was repeated in a cell of 40 atoms, where free electrons cost more, and its best form, if new, was tried too. A form with less symmetry is taken only if it's lower by about 0.03 eV. In r²SCAN, a dopant whose valence differs from the replaced atom's began with a moment, and unless one is given lost it, or was lower without it. A hybrid's own relaxation, which wasn't run, might trap a carrier that this leaves free.", "known_error": "The search can miss a lower form for a dopant with two or more spare electrons. ", "site": "In 24d, beside 6 O", "point_group": "1", "keeps_the_site's_symmetry": false, "dopant's_move_ang": 0.2, "bonds_ang": ["O 1.887", "O 1.914", "O 1.914", "O 2.420", "O 2.451", "O 2.672"], "the_replaced_atom's_bonds_ang": ["O 2.135", "O 2.135", "O 2.205", "O 2.205", "O 2.228", "O 2.228"], "atoms_near_the_dopant_ang": ["As 0.000 0.000 0.000", "O -1.315 0.858 1.048", "O -1.323 -0.952 -1.004", "O 0.698 -1.178 1.337", "O 1.423 1.563 1.178", "O 1.434 -1.453 -1.357", "O 1.131 1.542 -1.866", "In -0.145 2.242 2.481", "In 2.359 0.096 2.416", "In -0.136 -2.177 -2.607", "In 2.358 -2.495 0.197", "In 2.355 2.569 -0.451", "In 2.374 0.042 -2.622", "In -2.737 0.013 2.502", "In -2.703 2.578 0.248", "In -2.695 0.040 -2.605", "In -0.207 -2.835 2.452", "In -2.739 -2.543 -0.394", "O 3.646 -0.936 1.024", "O -1.298 -1.314 3.472", "In -0.136 2.955 -2.658", "O -1.286 1.375 -3.577", "O 3.759 0.991 -1.194", "O -3.643 1.445 -1.270", "O -3.718 -1.403 1.138", "O 1.037 1.011 3.894"], "other_forms": [{"energy_over_it_eV": 0.03, "site": "In 8b, beside 6 O", "point_group": "1", "keeps_the_site's_symmetry": false, "dopant's_move_ang": 0.2, "bonds_ang": ["O 1.925", "O 1.932", "O 1.950", "O 2.423", "O 2.426", "O 2.451"]}, {"energy_over_it_eV": 0.09, "site": "In 8b, beside 6 O", "point_group": "-3", "keeps_the_site's_symmetry": true, "dopant's_move_ang": 0.0, "bonds_ang": ["O 2.145", "O 2.145", "O 2.145", "O 2.145", "O 2.145", "O 2.145"]}, {"energy_over_it_eV": 0.1, "site": "In 24d, beside 6 O", "point_group": "2", "keeps_the_site's_symmetry": true, "dopant's_move_ang": 0.14, "bonds_ang": ["O 1.916", "O 1.916", "O 2.272", "O 2.272", "O 2.390", "O 2.390"]}], "notes": ["Another site or form lies close, and the other methods might prefer it."]}, "lattice_strain": {"method": "r²SCAN in VASP 6.6.1 (our patched build): the doped cell's stress, less the undoped cell's and corrected for the plane waves' cutoff and the forces left on its atoms, over the host's stiffness. This is the strain that would free the cell, to first order, averaged over the dopant's orientations. It includes the free carriers' own effect. The bands below are at the undoped lattice, and the gap's further change is the undoped host's under this strain, in r²SCAN.", "known_error": "Against measured lattices, for 17 dopants in Si, Ge, diamond, GaAs, GaSb and two oxides, the median error in the strain over the dopants' density was 0.25 Å³, or 9%, with every sign right, which passed our check. In those oxides, Nb's in SrTiO₃ was 1% too large, and Sn's in In₂O₃ 37% too small. It has no layered host.", "mean_linear_strain_percent": 0.024, "linear_strain_over_the_dopants'_density_ang3": 0.25, "gap's_further_change_eV": -0.004}, "bands": {"method": "Each method is a self-consistent run in VASP 6.6.1 (our patched build) on the structure above, with a Gaussian smearing of 0.08 eV and no spin–orbit coupling. Our own script unfolds its orbitals by projecting them on the host's Bloch states. A doped cell's band edge is where most of the weight of the host's edge state has gone, so the dopant's own states may lie in the gap beyond it. Where the dopant splits degenerate states, an edge or valley is the mean of those that fold onto one k-point of the cell. Changes are from the same cell with no dopant, and an edge's own shift is against the mean potential at the cores of the host's atoms beyond the dopant's neighbours. A share on an atom is that of the weight within all the atoms' spheres. Carriers count as free where over half of their orbital (or 35%, if that gives a whole number of them) lies on the host's few states nearest the edge, or nearly all on its nearest dozen, and the edge itself holds some. Two filled orbitals that share one such state evenly count as one. The plane waves reach 430 eV, with the PAW files As_GW, In_d_GW and O_GW. Levels are from the doped cell's valence edge, and their ranges are over the k-points that were run. The dopant's own are the states with over a quarter of their weight on it, within the energies that were looked at. For these levels, an edge that isn't well defined is taken as the undoped cell's, aligned by the potential at the cores, or, in a cell with no free carriers or partly filled band, as its lowest empty level, if that is higher.", "known_error": "Which of a dopant's carriers are bound, and its own levels, weren't checked against measurements, and one dopant in a cell can't be a mixture of charge states. Mo on 6.25% of In₂O₃'s In sites has no free electrons here in HSE06, though measured Mo-doped films have 2 to 5×10²⁰ cm⁻³. In our tests on F in ZnO and Al in Si, a cutoff of 620 eV with finer grids moved the meta-GGAs' change of gap, Fermi level and mass by at most 1%. For Al in 54 atoms of Si, a finer k-mesh moved HSE06's by 3%, 1% and under 1%. The array's shape matters. For 147 dopants in two shapes of cell, scaled to one concentration, r²SCAN's change of gap differed by a median of 0.012 eV (28% of it), and for one in ten by over 0.04 eV, or more than its own size. ", "HSE06, a screened hybrid": {"k_mesh": "2×2×2, shifted off Γ", "spin": "It was run without spin.", "outcome": "It gives no free carriers.", "undoped_gap_eV": 2.587, "conduction_edge": {"note": "It isn't well defined, since the dopant spreads its weight over levels that lie well apart.", "split_between": [{"shift_eV": -1.283, "weight_percent": 26}, {"shift_eV": 0.354, "weight_percent": 71}]}, "valence_edge": {"shift_eV": -0.002, "weight_kept_percent": 91, "on_the_dopant_percent": 0.1, "split_between": [{"shift_eV": -0.296, "weight_percent": 10}, {"shift_eV": -0.106, "weight_percent": 26}, {"shift_eV": 0.076, "weight_percent": 55}]}, "gap_between_the_cell's_filled_and_empty_bands_at_the_k_points_run_eV": 1.396, "conduction_band_at_the_level_that_one_electron_for_each_dopant_would_reach": {"slope_over_the_undoped_band's": 0.94, "with_only_the_seven_nearest_put_down_to_the_array": 0.93, "with_the_array's_own_slowing": 0.88, "weight_kept_percent": 88, "on_the_dopant_percent": 1.6, "mostly_in_its_shell": "p", "on_the_replaced_atom_when_undoped_percent": 1.6}, "impurity_bands_in_the_gap": [{"range_at_its_few_k_points_eV": [0.04, 0.1], "on_the_dopant_percent": 0, "on_its_neighbours_percent": 27, "can_hold_electrons": 4}, {"range_at_its_few_k_points_eV": [1.31, 1.55], "on_the_dopant_percent": 27, "on_its_neighbours_percent": 57, "can_hold_electrons": 2}], "dopant's_own_levels": [{"shell": "s", "range_at_its_few_k_points_eV": [1.52, 1.52], "on_the_dopant_percent": 27}], "energies_looked_at_eV": [-1.1, 6.4], "notes": ["Its k-mesh is too coarse to give a wide band's mean level or filling, and may part one such band into several entries."]}, "r²SCAN, a meta-GGA": {"k_mesh": "3×3×3, through Γ", "spin": "It was run without spin.", "outcome": "It gives no free carriers.", "undoped_gap_eV": 1.647, "conduction_edge": {"note": "It isn't well defined, since the dopant spreads its weight over levels that lie well apart.", "split_between": [{"shift_eV": -0.695, "weight_percent": 44}, {"shift_eV": 0.458, "weight_percent": 53}]}, "valence_edge": {"shift_eV": -0.004, "weight_kept_percent": 92, "on_the_dopant_percent": 0.1, "split_between": [{"shift_eV": -0.299, "weight_percent": 9}, {"shift_eV": -0.114, "weight_percent": 21}, {"shift_eV": 0.057, "weight_percent": 60}]}, "gap_between_the_cell's_filled_and_empty_bands_at_the_k_points_run_eV": 0.784, "conduction_band_at_the_level_that_one_electron_for_each_dopant_would_reach": {"slope_over_the_undoped_band's": 0.93, "with_only_the_seven_nearest_put_down_to_the_array": 0.92, "with_the_array's_own_slowing": 0.87, "weight_kept_percent": 86, "on_the_dopant_percent": 1.8, "mostly_in_its_shell": "p", "on_the_replaced_atom_when_undoped_percent": 1.7}, "impurity_bands_in_the_gap": [{"mean_eV": 0.06, "range_eV": [0.05, 0.08], "filled_percent": 100, "on_the_dopant_percent": 0, "on_its_neighbours_percent": 25, "can_hold_electrons": 2}, {"mean_eV": 1.27, "range_eV": [0.96, 1.33], "filled_percent": 100, "on_the_dopant_percent": 24, "on_its_neighbours_percent": 56, "can_hold_electrons": 2}], "energies_looked_at_eV": [-1.1, 5.6]}, "TASK, a meta-GGA made for band gaps": {"k_mesh": "3×3×3, through Γ", "spin": "It was run without spin.", "outcome": "It gives no free carriers.", "undoped_gap_eV": 2.672, "conduction_edge": {"note": "It isn't well defined, since the dopant spreads its weight over levels that lie well apart.", "split_between": [{"shift_eV": -1.345, "weight_percent": 21}, {"shift_eV": 0.278, "weight_percent": 76}]}, "valence_edge": {"shift_eV": 0.006, "weight_kept_percent": 91, "on_the_dopant_percent": 0.1, "split_between": [{"shift_eV": -0.287, "weight_percent": 11}, {"shift_eV": -0.107, "weight_percent": 26}, {"shift_eV": -0.023, "weight_percent": 8}, {"shift_eV": 0.099, "weight_percent": 50}]}, "gap_between_the_cell's_filled_and_empty_bands_at_the_k_points_run_eV": 1.425, "conduction_band_at_the_level_that_one_electron_for_each_dopant_would_reach": {"slope_over_the_undoped_band's": 0.95, "with_only_the_seven_nearest_put_down_to_the_array": 0.94, "with_the_array's_own_slowing": 0.89, "weight_kept_percent": 89, "on_the_dopant_percent": 1.4, "mostly_in_its_shell": "p", "on_the_replaced_atom_when_undoped_percent": 1.7}, "impurity_bands_in_the_gap": [{"mean_eV": 0.09, "range_eV": [0.04, 0.11], "filled_percent": 100, "on_the_dopant_percent": 0, "on_its_neighbours_percent": 31, "can_hold_electrons": 4}, {"mean_eV": 1.48, "range_eV": [1.32, 1.52], "filled_percent": 100, "on_the_dopant_percent": 25, "on_its_neighbours_percent": 60, "can_hold_electrons": 2}], "energies_looked_at_eV": [-1.1, 6.4]}, "LAK, a meta-GGA made for gaps and bonding": {"k_mesh": "3×3×3, through Γ", "spin": "It was run without spin.", "outcome": "It gives no free carriers.", "undoped_gap_eV": 1.913, "conduction_edge": {"note": "It isn't well defined, since the dopant spreads its weight over levels that lie well apart.", "split_between": [{"shift_eV": -0.798, "weight_percent": 38}, {"shift_eV": 0.415, "weight_percent": 59}]}, "valence_edge": {"shift_eV": 0.001, "weight_kept_percent": 91, "on_the_dopant_percent": 0.1, "split_between": [{"shift_eV": -0.289, "weight_percent": 10}, {"shift_eV": -0.114, "weight_percent": 21}, {"shift_eV": -0.029, "weight_percent": 8}, {"shift_eV": 0.068, "weight_percent": 56}]}, "gap_between_the_cell's_filled_and_empty_bands_at_the_k_points_run_eV": 0.89, "conduction_band_at_the_level_that_one_electron_for_each_dopant_would_reach": {"slope_over_the_undoped_band's": 0.93, "with_only_the_seven_nearest_put_down_to_the_array": 0.92, "with_the_array's_own_slowing": 0.87, "weight_kept_percent": 86, "on_the_dopant_percent": 1.8, "mostly_in_its_shell": "p", "on_the_replaced_atom_when_undoped_percent": 1.7}, "impurity_bands_in_the_gap": [{"mean_eV": 0.07, "range_eV": [0.06, 0.09], "filled_percent": 100, "on_the_dopant_percent": 0, "on_its_neighbours_percent": 29, "can_hold_electrons": 2}, {"mean_eV": 1.38, "range_eV": [1.11, 1.44], "filled_percent": 100, "on_the_dopant_percent": 24, "on_its_neighbours_percent": 57, "can_hold_electrons": 2}], "energies_looked_at_eV": [-1.1, 5.8]}, "agreement": "The methods agree on the number of free carriers."}, "run_times": ["PBEsol relaxation of a doped cell in VASP, 24 runs (40 to 80 atoms): 72 to 853 s each on 8 vCPUs (AMD EPYC, Intel Xeon).", "r²SCAN relaxation of a doped cell in VASP, 6 runs (40 to 80 atoms): 807 to 8,815 s each on 32 vCPUs (AMD EPYC, Intel Xeon).", "r²SCAN relaxation of a doped cell in VASP, 4 runs (40 atoms): 722 to 4,889 s each on 16 vCPUs (AMD EPYC, Intel Xeon).", "r²SCAN bands of the doped cell in VASP (80 atoms): 1,763 s on 32 vCPUs (AMD EPYC).", "r²SCAN bands of the undoped cell in VASP (80 atoms): 659 s on 32 vCPUs (AMD EPYC).", "TASK bands of the doped cell in VASP (80 atoms): 6,033 s on 32 vCPUs (AMD EPYC).", "the undoped cell's bands in VASP, with no result: 1,878 s on 32 vCPUs (Intel Xeon).", "TASK bands of the undoped cell in VASP (80 atoms): 966 s on 32 vCPUs (AMD EPYC).", "LAK bands of the doped cell in VASP (80 atoms): 2,388 s on 32 vCPUs (AMD EPYC).", "LAK bands of the undoped cell in VASP (80 atoms): 661 s on 32 vCPUs (Intel Xeon).", "HSE06 bands of the doped cell in VASP (80 atoms): 10,604 s on 32 vCPUs (AMD EPYC).", "HSE06 bands of the undoped cell in VASP (80 atoms): 4,072 s on 32 vCPUs (AMD EPYC).", "r²SCAN stress of the doped cell in VASP (80 atoms): 2,238 s on 32 vCPUs (AMD EPYC).", "r²SCAN stress of the undoped cell in VASP (80 atoms): 1,470 s on 16 vCPUs (AMD EPYC)."]}